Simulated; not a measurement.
{"formula": "LaCu6Al5", "space_group": "Fddd", "property": "electric field gradients and quadrupole couplings", "method": {"name": "r²SCAN", "program": "dft", "known_error": "In our tests on 74 crystals, 83 quadrupole couplings of various elements lay typically 10% from the measured ones, and within 25% four times in five, though small ones can be far off."}, "notes": ["The gradients are for atoms at rest. Vzz is the tensor's principal value of largest size. A coupling is the size of eQVzz/h, for the isotope's tabulated quadrupole moment Q (Stone, IAEA, INDC(NDS)-0833, 2021). A site's number counts its element's sites in the structure's order."], "caution": "Some of these results are doubtful; see the notes after them.", "structure": {"origin_choice": 2, "cell": {"a": 6.608, "b": 14.378, "c": 14.941}, "sites": [["La", "8a", 0.125, 0.125, 0.125], ["Cu", "16d", 0.5, 0.5, 0.5], ["Cu", "32h", 0.0635, 0.0392, 0.3372], ["Al", "8b", 0.125, 0.125, 0.625], ["Al", "32h", 0.0702, 0.3322, 0.0391]], "relaxed_in": "r²SCAN", "starting_structure": "a guess, made by putting other elements into another crystal's structure, and relaxing or resizing it with learned potentials"}, "values": {"sites": {"La": {"Vzz_1e21_V_per_m2": 4.35, "asymmetry": 0.16, "isotope": "139La", "quadrupole_coupling_size_MHz": 21.6, "highest_NQR_line_MHz": 4.63}, "Cu1": {"Vzz_1e21_V_per_m2": 3.59, "asymmetry": 0.66, "Vzz_axis": "at 48° to its shortest bond (to Al)", "isotope": "63Cu", "quadrupole_coupling_size_MHz": 19.1, "highest_NQR_line_MHz": 10.2}, "Cu2": {"Vzz_1e21_V_per_m2": 1.38, "asymmetry": 0.78, "Vzz_axis": "at 83° to its shortest bond (to Cu)", "isotope": "63Cu", "quadrupole_coupling_size_MHz": 7.35, "highest_NQR_line_MHz": 4.03}, "Al1": {"Vzz_1e21_V_per_m2": 0.72, "asymmetry": 0.6, "isotope": "27Al", "quadrupole_coupling_size_MHz": 2.55, "highest_NQR_line_MHz": 0.721}, "Al2": {"Vzz_1e21_V_per_m2": -1.34, "asymmetry": 0.59, "isotope": "27Al", "quadrupole_coupling_size_MHz": 4.75, "highest_NQR_line_MHz": 1.34}}}, "ground_state": {"method": "r²SCAN", "program": "dft", "energy_above_hull_meV_per_atom": 0, "magnetic_order": "none"}, "notes_on_the_results": {"notes": ["By Löwdin's projections, Cu1's d orbitals hold 9.72 electrons, and dxy + dx²−y² − (dxz + dyz)/2 − dz² is +0.02, with z along the axis of Vzz; Cu2's d orbitals hold 9.71 electrons, and dxy + dx²−y² − (dxz + dyz)/2 − dz² is 0.00, with z along the axis of Vzz. These counts move charge from anions to cations, so they compare only between sites with like neighbours, and to about 0.03 electron. A positive imbalance makes Vzz more positive, but uneven p orbitals, which aren't counted, often outweigh it.", "At La, Al1 and Al2, a coarser mesh of k-points may change the gradient by up to a quarter, or by 0.04 × 10²¹ V/m² where it is small."]}, "run_times": {"this_property": ["r²SCAN single point with electric field gradients, 2 runs (24 atoms): 29 s (256 k-points) and 52 s (640 k-points) on 16 vCPUs (Intel Xeon).", "r²SCAN single point (24 atoms, 256 k-points): 39 s on 16 vCPUs (Intel Xeon).", "Together these used 32 vCPU-minutes."]}}